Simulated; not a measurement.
{"formula": "HfZrAuC", "space_group": "R3m", "property": "relaxed structure and formation energy", "method": {"name": "r²SCAN", "program": "dft", "known_error": "On alloys and other crystals with few anions or none in our tests, it missed measured formation enthalpies by 0.05 eV per atom and volumes by 1.5% on average. Its competing phases and elements may have used any of our builds. Put on one zero, their energies agreed within 0.13 meV per atom in nine of ten, but about one magnetic run in fifty ended in another state."}, "notes": ["A learned potential took the relaxation's first steps, and DFT finished it. No distortion of lower symmetry was looked for, except any that an order of spins or orbitals brings, so the crystal may be unstable against one.", "The values with spin–orbit coupling rest on a further run, with no atom moved and the spins started along c. All the others leave it out.", "The hull is built from a list of measured and predicted phases of these elements, in the same method. Most of those were relaxed by a learned potential and then loosely by DFT, which in a few left the potential's cell as it was.", "In our tests the cohesive energies of 22 transition metals missed by 0.4 eV per atom on average, and a compound carries its elements' errors in proportion.", "The states at the Fermi level are averaged over about 0.1 eV.", "Our list of phases has no other structure of this formula, so none was compared.", "r²SCAN can give a metal moments that are too large, or that the real one lacks, and can choose the wrong order."], "structure": {"cell": {"a": 3.301, "c": 21.258}, "sites": [["Hf", "3a", 0, 0, 0], ["Zr", "3a", 0, 0, 0.2133], ["Au", "3a", 0, 0, 0.4384], ["C", "3a", 0, 0, 0.61]], "relaxed_in": "r²SCAN", "before_relaxation": {"source": "a calculated one from the Alexandria database", "space_group": "R3m", "cell": {"a": 3.311, "c": 21.394}, "sites": [["Hf", "3a", 0, 0, 0], ["Zr", "3a", 0, 0, 0.214], ["Au", "3a", 0, 0, 0.4388], ["C", "3a", 0, 0, 0.6102]]}}, "values": {"formation_energy_eV_per_atom": -0.751, "energy_above_hull_meV_per_atom": 104, "cohesive_energy_eV_per_atom": 6.52, "band_gap_eV": 0.0, "states_at_fermi_level_per_eV_per_atom": 0.46, "unenhanced_sommerfeld_coefficient_mJ_per_K2_per_mol_of_atoms": 1.08, "density_g_per_cm3": 11.89, "volume_Å3_per_atom": 16.72, "magnetic_order": "ferromagnetic", "kind_of_order_is_decided_in_this_method": true, "net_moment_μB_per_formula_unit": 0.79, "formation_energy_with_spin_orbit_eV_per_atom": -0.761, "band_gap_with_spin_orbit_eV": 0.0, "states_at_fermi_level_with_spin_orbit_per_eV_per_atom": 0.43, "dimensions_of_bonding": 3, "is_polar": true, "nearest_neighbours_Å": {"Hf–C": 2.25, "Zr–C": 2.33, "Hf–Au": 2.94}, "neighbours": {"Hf": "3 C at 2.25 Å, 3 Au at 2.94 Å, 3 Zr at 3.18 Å and 6 Hf at 3.30 Å", "Zr": "3 C at 2.33 Å, 3 Au at 2.99 Å, 3 Hf at 3.18 Å and 6 Zr at 3.30 Å", "Au": "3 Hf at 2.94 Å, 3 Zr at 2.99 Å and 6 Au at 3.30 Å", "C": "3 Hf at 2.25 Å and 3 Zr at 2.33 Å [CHf₃Zr₃ octahedron, angles 88 to 94°]"}, "lowest_mixture_of_other_formulas": [{"formula": "Hf6C5", "space_group": "C2/m", "share_of_atoms": 0.458, "formation_energy_eV_per_atom": -1.04, "structure_is_from": "Alexandria"}, {"formula": "Zr7Au10", "space_group": "Cmce", "share_of_atoms": 0.354, "formation_energy_eV_per_atom": -0.652, "structure_is_by_analogy": true}, {"formula": "Zr3AuC", "space_group": "Cmcm", "share_of_atoms": 0.104, "formation_energy_eV_per_atom": -0.756, "structure_is_from": "OQMD"}, {"formula": "Zr2AuC", "space_group": "Cmcm", "share_of_atoms": 0.083, "formation_energy_eV_per_atom": -0.834, "structure_is_from": "OQMD"}], "energy_above_that_mixture_meV_per_atom": 104}, "notes_on_the_results": {"notes": ["Through its 3 C, Hf shares edges with 3 Zr, and corners with 6 Hf (Hf–C–Hf 94°) and 3 Zr. Through its 3 C, Zr shares edges with 3 Hf, and corners with 3 Hf and 6 Zr (Zr–C–Zr 90°). That count leaves out Au.", "The formation energy is relative to hcp Hf, ω-Zr (lower in r²SCAN than its usual form), fcc Au and graphite."]}, "run_times": {"relaxation_and_ground_state": ["The learned potential PET-MAD, first guess at the structure, which DFT may not use (4 atoms): 13 s on 4 vCPUs (AMD EPYC).", "r²SCAN single point, 6 runs: from 8 s (4 atoms, 578 k-points, light settings) to 31 s (4 atoms, 784 k-points, spin-polarised, light settings) on 4 vCPUs (Intel Xeon), summing to 2.1 min.", "r²SCAN single point, 3 runs (spin-polarised, light settings): from 28 s (8 atoms, 392 k-points) to 65 s (16 atoms, 400 k-points) on 16 vCPUs, summing to 2.2 min.", "r²SCAN relaxation, 3 runs (4 atoms): from 7 s (722 k-points, spin-polarised, 5 steps) to 19 s (3,200 k-points, spin-polarised, 5 steps) on 16 vCPUs (AMD EPYC), summing to 37 s.", "r²SCAN relaxation (4 atoms, 722 k-points, 5 steps): 23 s on 4 vCPUs (Intel Xeon).", "r²SCAN single point with band energies (4 atoms, 3,200 k-points, bands at 319 k-points, spin-polarised): 14 s on 16 vCPUs (AMD EPYC).", "r²SCAN single point with density of states (4 atoms, 2,700 k-points, spin-polarised): 34 s on 16 vCPUs (Intel Xeon).", "r²SCAN+SOC single point with density of states (4 atoms, 2,700 k-points): 36 s on 16 vCPUs (AMD EPYC).", "Together these used 78 vCPU-minutes."]}}